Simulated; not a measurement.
{"formula": "ErCoSi", "space_group": "Pnma", "property": "surface energy and work function", "of": {"face": "(0 0 1)", "termination": "Er, with Si at 0.61 Å beneath it as cut"}, "method": {"name": "r²SCAN on a slab", "program": "our DFT code", "known_error": "In our r²SCAN tests on four faces of Fe and Ni, work functions were 0.25 to 1.0 eV too low, and Fe's mean surface energy matched measurement; other magnets' are untested."}, "notes": ["The slab was started in the crystal's magnetic order, and no other was tried at the face.", "The surface stress is rough: in our test on one face of a metal, it went from 0.8 to 1.9 N/m with the mesh and the thickness.", "The moments are sizes, for each element's outermost atoms, however deep those lie. Each is within a sphere whose radius is about 0.4 of its atom's shortest bond, so a change in that bond at the face changes the value by that alone.", "The cut breaks 21.2 Er–Co (2.80 to 2.82 Å), 21.2 Er–Si (2.90 to 3.07 Å), 7.1 Co–Si (2.47 Å) and 7.1 Er–Er (3.49 Å) bonds per nm², for the two new faces together.", "The slab is bare and stoichiometric. A learned potential (PET-OMat) chose its cut and starting positions, from which r²SCAN relaxed it. A reconstruction may have been missed, and no other thickness was tried.", "The remaining notes are on the crystal's structure and ground state.", "A real form can lie above another if it is made at high pressure or temperature. DFT can also misrank two forms, as r²SCAN puts rutile above anatase, and hcp Co above bcc.", "Er is calculated as trivalent, with its 4f electrons held in the core, so their moment and levels are left out. Its PAW file is pslibrary's, regenerated with an added f projector that was set by agreement with VASP.", "r²SCAN puts the magnetic metals Cr, Fe and Co too low in energy beside many of their compounds, so one that has been made can seem unstable, most of all where that element is among its competing phases.", "r²SCAN can give a metal moments that are too large, or that the real one lacks, and can choose the wrong order."], "caution": "The crystal's structure or ground state is in some doubt; see the notes after the results.", "structure": {"cell": {"a": 6.807, "b": 4.165, "c": 6.856}, "sites": [["Er", "4c", 0.019, 0.25, 0.1929], ["Co", "4c", 0.3473, 0.25, 0.9322], ["Si", "4c", 0.1957, 0.25, 0.6042]], "relaxed_in": "r²SCAN", "starting_structure": "a calculated one from the Materials Project", "slab": {"atoms": 24, "thickness_A": 13.7, "surface_cell": {"a": 4.17, "b": 6.81, "gamma": 90.0}}}, "values": {"surface_energy_J_per_m2": 1.86, "work_function_eV": 2.89, "tensile_surface_stress_averaged_over_directions_N_per_m": 2.4, "outer_atoms_move_out_from_slab_middle_A": {"Er": 0.01}, "moment_within_spheres_of_topmost_atoms_μB": {"Co": 1.47}, "their_moment_within_spheres_in_the_crystal_μB": {"Co": 0.96}}, "ground_state": {"method": "r²SCAN", "program": "our DFT code", "energy_above_hull_meV_per_atom": 17, "magnetic_order_without_4f_moments": "antiferromagnetic"}, "notes_on_the_results": {"notes": ["Another cut of this face gives 1.89 J/m².", "The remaining notes are on the crystal's structure and ground state.", "The crystal lies 17 meV per atom above another structure of this formula, one built by analogy with a form of TbCoSi, in space group P4/nmm."]}, "run_times": {"this_property": ["The learned potential PET-OMat, first guess at the structure, which DFT may not use (12 atoms): 8 s on 4 vCPUs (AMD EPYC).", "The learned potential PET-OMat, screening and relaxations of candidate slabs, 3 runs (at most 96 atoms): from 35 s (1 face) to 3.5 min (14 faces) on 16 vCPUs (AMD EPYC), summing to 5.0 min.", "Our DFT code, r²SCAN relaxation in a fixed cell, 6 runs (spin-polarised, cell with vacuum): from 60 s to 3.2 min (both of those: 24 atoms, 54 k-points, 5 steps) on 16 vCPUs (AMD EPYC), summing to 13 min.", "Our DFT code, r²SCAN single point, 8 runs (spin-polarised): from 48 s (12 atoms, 1,040 k-points) to 3.7 min (24 atoms, 104 k-points, cell with vacuum) on 16 vCPUs (AMD EPYC), summing to 16 min.", "Together these used 9.0 vCPU-hours.", "These runs were for 5 cuts of its faces together."]}}